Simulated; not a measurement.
{"reaction": "As(NMe2)3 + NH3 → As(NH2)(NMe2)2 + HNMe2", "what": "Exchange of NMe2 in tris(dimethylamino)arsine with NH3, in the gas", "ligands": {"NMe2": "dimethylamido", "NH2": "amido"}, "about": "Each species is calculated as one uncharged molecule in vacuum, in its lowest form found, whatever its form in a real solid, liquid or vapour. Molecules are chosen to fill series, and some have never been made.", "series": ["Exchange of NMe2 in M(NMe2)3 with NH3, in the gas", "Exchange of X in AsX3 with NH3, in the gas", "Exchange of NMe2 in As(NMe2)3 with a co-reactant, in the gas"], "method": {"program": "The DFT code, in Gaussian basis sets, with all electrons and scalar relativity (X2C).", "structures": "Shapes, conformers and spins were searched with the learned potential OrbMol-v2. The lowest few of each spin were then relaxed in PBE0-D3(BJ), which also gave the harmonic vibrations. That used x2c-TZVPPall on C and H, and the energies' basis on other atoms.", "energies": "Single points on those structures, each with a search for lower electronic states, in x2c-TZVPPall (quadruple zeta from K on) with added diffuse functions, and with no counterpoise correction. Open shells are unrestricted, and so is a singlet where that lowers it. Each species has the spin that is lowest in ωB97M-V, which is the main method. ωB97M(2) is a double hybrid.", "CCSD(T)": "On restricted Hartree–Fock orbitals, in x2c-TZVPPall, plus MP2's change on going to x2c-QZVPPall with added diffuse functions. Hf to Hg instead have cc-pwCVTZ-PP and cc-pwCVQZ-PP, with core potentials. The valence is correlated, with any shells just under it, and the rest is frozen. It isn't extrapolated to a complete basis.", "thermal_terms": "An ideal gas at 1 bar, of rigid rotors with PBE0-D3(BJ)'s unscaled harmonic vibrations. The entropy of modes under about 100 cm⁻¹ is damped by Grimme's formula. Only one conformer counts, so entropies and free energies of floppy molecules are rough. All the methods share these terms, and the spin–orbit shift.", "charges_and_bond_orders": "Intrinsic charges and spin populations come from the DFT code's own form of intrinsic atomic orbitals, and bond orders are Wiberg–Mayer indices in similar orbitals.", "spin_orbit_coupling": "Only degenerate radicals' first-order lowering is counted, from their PBE0 orbitals, or for a free atom from the DFT code's built-in PBE atom."}, "check_against_measurements": "This reaction counts as unchecked, as the check had too few cases like it. On 30 measured exchange enthalpies (nearly all the mean, per ligand, of replacing all of a centre's halides, methyls or hydrides with HF or water), ωB97M-V is off by a mean of 5 kJ/mol (11%), and passes the marks that were set beforehand.", "check_of_the_search": "Of 139 random reactions that were searched again, with 2.5 times the effort and other random starts, 0 of 263 species and 2 of 32 saddles came out over 4 kJ/mol lower. The largest fall in a barrier was 41 kJ/mol (13%). The reaction enthalpies moved by a mean of 0.1 kJ/mol (0.04%). That leaves out 1 whose repeat hadn't ended.", "products_less_reactants": {"enthalpy_at_298_K_kJ_per_mol": {"ωB97M-V": 10.1, "PBE0-D3(BJ)": 8.2, "r²SCAN-D4": 8.7, "ωB97M(2)": 11.4, "CCSD(T)": 12.2}, "agreement": "The 5 values agree on its sign. They span 4 kJ/mol, or 40% of ωB97M-V's.", "its_parts_kJ_per_mol": {"ωB97M-V electronic energy": 8.0, "spin–orbit shift": 0.0, "PBE0-D3(BJ) zero-point energy": 5.6, "heating to 298 K": -3.5}, "PBE0-D3(BJ)_entropy_at_298_K_J_per_mol_K": 26, "ωB97M-V_Gibbs_energy_at_1_bar_kJ_per_mol": {"298 K": 2, "500 K": -4, "700 K": -10}, "D3(BJ)_dispersion's_part_of_PBE0's_value_kJ_per_mol": 10.7}, "barrier": {"path": "One step, in the reactant's spin, in which one molecule of the co-reactant binds to the centre, and passes a hydrogen to the leaving ligand's donor atom. No other mechanism was searched, and one may be faster. Any complex of the two reactants isn't calculated here. Where a Lewis acid meets a base such as NH3 or H2O, the barrier from their complex can be higher by 100 kJ/mol or more.", "search": "It's the lowest found in 32 tries with the learned potential OrbMol-v2, refined in PBE0-D3(BJ). Only the potential's own saddle, which lies close by, was followed downhill to both sides.", "check_against_measurements": "This kind of step is unchecked, as the check had no such case. A check on 9 measured activation energies (of β-hydride elimination from alkyls of B, Al and Ga, and of the decay of SiH4, Si2H6 and GeH4) missed its marks, as only 5 gave a saddle in PBE0. With ωB97M-V added for such saddles, 9 of the same cases give one, and ωB97M-V is off by a mean of 10 kJ/mol (6.3%), and most on Si2H6, whose saddle lies under its products. Its changes between like molecules are 83% off, and too few are clear for a verdict.", "from_the_separate_reactants_to_the_saddle_without_tunnelling": {"enthalpy_at_298_K_kJ_per_mol": {"ωB97M-V": 133.3, "PBE0-D3(BJ)": 121.6, "r²SCAN-D4": 115.0, "ωB97M(2)": 134.8, "CCSD(T)": 133.6}, "agreement": "The 5 values agree on its sign. They span 20 kJ/mol, or 15% of ωB97M-V's.", "its_parts_kJ_per_mol": {"ωB97M-V electronic energy": 136.9, "spin–orbit shift": 0.0, "PBE0-D3(BJ) zero-point energy": 1.9, "heating to 298 K": -5.4}, "PBE0-D3(BJ)_entropy_at_298_K_J_per_mol_K": -160, "ωB97M-V_Gibbs_energy_at_1_bar_kJ_per_mol": {"298 K": 181, "500 K": 213, "700 K": 244}, "D3(BJ)_dispersion's_part_of_PBE0's_value_kJ_per_mol": -15.1}, "saddle_in_PBE0-D3(BJ)": {"imaginary_wavenumber_cm⁻¹": 254, "breaking": [{"bond": "N–H", "length_Å": 1.546, "order": 0.26}, {"bond": "As–N", "length_Å": 2.06, "order": 0.58}], "forming": [{"bond": "N–H", "length_Å": 1.106, "order": 0.61}, {"bond": "As–N", "length_Å": 2.323, "order": 0.37}], "moving_hydrogen's_intrinsic_charge_e": 0.31, "centre's_intrinsic_charge_e": 0.93, "atoms_Å": "As 0.000 0.000 0.000; C -2.575 -0.604 0.825; N -1.656 0.506 0.679; C -1.778 1.426 1.782; H -2.438 -1.321 0.016; H -3.606 -0.237 0.784; H -2.450 -1.134 1.781; H -1.525 0.980 2.755; H -2.819 1.766 1.836; H -1.147 2.302 1.644; C -1.975 -0.069 -2.301; N -0.791 -0.539 -1.645; C -0.113 -1.586 -2.352; H -1.762 0.370 -3.289; H -2.470 0.683 -1.688; H -2.693 -0.887 -2.471; H -0.761 -2.461 -2.513; H 0.245 -1.267 -3.343; H 0.757 -1.922 -1.779; C 1.653 1.701 -1.631; N 0.543 1.858 -0.706; C -0.487 2.744 -1.217; H 1.321 1.170 -2.526; H 2.051 2.677 -1.920; H 2.446 1.127 -1.152; H -1.358 2.718 -0.566; H -0.793 2.428 -2.215; H -0.105 3.767 -1.275; N 1.093 1.242 1.631; H 0.907 2.043 0.322; H 0.712 1.475 2.540; H 1.958 0.744 1.813"}}, "rates": {"method": "Transition-state theory for this one path, with no tunnelling or recrossing, for a free precursor molecule in 100 Pa of the co-reactant. It's capped where the step or its reverse would outrun the collisions of hard spheres 5 Å across. Where the two bind by over about 90 kJ/mol, most of the precursor can be held as their complex, and reacts more slowly than this. It's the forward rate alone, in the high-pressure limit, so a small molecule at a reactor's pressure can be far slower, and a surface far faster. The rates aren't checked against measurements, and an error of 10 kJ/mol changes one 8-fold at 300 °C. The methods share their entropies, whose error can be tenfold too, and isn't in the spread.", "200 °C": {"log10_of_the_rate_per_s": {"ωB97M-V": -13.0, "PBE0-D3(BJ)": -11.7, "r²SCAN-D4": -11.0, "ωB97M(2)": -13.2, "CCSD(T)": -13.1}, "spread_across_methods_in_powers_of_ten": 2.2, "in_ωB97M-V": {"set_by": "the saddle", "ΔH_kJ_per_mol": 134, "log10_of_the_prefactor_of_exp(−ΔH/RT)_per_s": 1.7}}, "300 °C": {"log10_of_the_rate_per_s": {"ωB97M-V": -10.4, "PBE0-D3(BJ)": -9.3, "r²SCAN-D4": -8.7, "ωB97M(2)": -10.5, "CCSD(T)": -10.4}, "spread_across_methods_in_powers_of_ten": 1.8, "in_ωB97M-V": {"set_by": "the saddle", "ΔH_kJ_per_mol": 135, "log10_of_the_prefactor_of_exp(−ΔH/RT)_per_s": 1.9}}, "400 °C": {"log10_of_the_rate_per_s": {"ωB97M-V": -8.4, "PBE0-D3(BJ)": -7.5, "r²SCAN-D4": -7.0, "ωB97M(2)": -8.6, "CCSD(T)": -8.5}, "spread_across_methods_in_powers_of_ten": 1.5, "in_ωB97M-V": {"set_by": "the saddle", "ΔH_kJ_per_mol": 135, "log10_of_the_prefactor_of_exp(−ΔH/RT)_per_s": 2.1}}}, "species": [{"species": "As(NMe2)3", "name": "tris(dimethylamino)arsine", "formula": "C6H18AsN3", "spin": "singlet", "starts_relaxed": {"by the learned potential": 32, "by DFT, until clearly higher": 1}, "in_PBE0-D3(BJ)": {"bonds_to_the_centre": [{"ligand": "NMe2", "count": 1, "distances_Å": {"As–N": 1.865}, "bond_order": 0.84, "relaxed_force_constant_N_per_m": 282, "ligand's_intrinsic_charge_e": -0.3}, {"ligand": "NMe2", "count": 2, "distances_Å": {"As–N": 1.843}, "bond_order": 0.88, "relaxed_force_constant_N_per_m": 266, "ligand's_intrinsic_charge_e": -0.3}], "angles_degrees": {"N–As–N": [95, 109]}, "centre's_charge_e": {"intrinsic": 0.9, "Bader": 1.49}, "dipole_moment_D": 0.53, "highest_filled_level_eV": -5.78, "orbital_gap_eV": 5.54, "zero_point_energy_kJ_per_mol": 648.7, "entropy_at_298_K_J_per_mol_K": 493, "strongest_harmonic_infrared_bands_[cm⁻¹,km/mol]": [[972, 312], [2960, 300], [2967, 131], [2978, 168], [3025, 219]], "atoms_Å": "As 0.000 0.000 0.000; C -2.446 -0.604 1.182; N -1.620 0.512 0.770; C -1.475 1.476 1.841; H -2.518 -1.338 0.381; H -3.454 -0.242 1.410; H -2.067 -1.113 2.083; H -1.063 1.039 2.764; H -2.457 1.893 2.086; H -0.824 2.292 1.529; C -1.854 -0.380 -2.189; N -0.779 -0.917 -1.396; C 0.095 -1.799 -2.125; H -1.495 0.174 -3.069; H -2.463 0.291 -1.584; H -2.498 -1.191 -2.551; H -0.456 -2.679 -2.479; H 0.550 -1.321 -3.006; H 0.902 -2.150 -1.479; C 1.814 1.885 -0.958; N 0.440 1.697 -0.569; C -0.482 2.562 -1.258; H 1.979 1.740 -2.036; H 2.147 2.900 -0.710; H 2.458 1.184 -0.422; H -1.501 2.355 -0.931; H -0.435 2.446 -2.350; H -0.257 3.611 -1.029"}}, {"species": "NH3", "name": "ammonia", "formula": "H3N", "smiles": "N", "spin": "singlet"}, {"species": "As(NH2)(NMe2)2", "name": "aminobis(dimethylamino)arsine", "formula": "C4H14AsN3", "spin": "singlet", "starts_relaxed": {"by the learned potential": 32, "by DFT, until clearly higher": 3}, "in_PBE0-D3(BJ)": {"bonds_to_the_centre": [{"ligand": "NH2", "count": 1, "distances_Å": {"As–N": 1.857}, "bond_order": 0.89, "relaxed_force_constant_N_per_m": 293, "ligand's_intrinsic_charge_e": -0.3}, {"ligand": "NMe2", "count": 2, "distances_Å": {"As–N": 1.846}, "bond_order": 0.88, "relaxed_force_constant_N_per_m": 270, "ligand's_intrinsic_charge_e": -0.31}], "angles_degrees": {"N–As–N": [94, 111]}, "centre's_charge_e": {"intrinsic": 0.91, "Bader": 1.49}, "dipole_moment_D": 0.05, "highest_filled_level_eV": -5.79, "orbital_gap_eV": 5.58, "zero_point_energy_kJ_per_mol": 501.8, "entropy_at_298_K_J_per_mol_K": 440, "strongest_harmonic_infrared_bands_[cm⁻¹,km/mol]": [[552, 97], [1251, 103], [2966, 148], [2976, 192], [3029, 219]], "atoms_Å": "As 0.000 0.000 0.000; N -0.435 0.145 1.800; H 0.008 0.970 2.186; H -0.078 -0.662 2.297; C -2.242 1.832 -0.001; N -0.909 1.538 -0.465; C -0.645 2.028 -1.794; H -2.395 1.407 0.990; H -2.385 2.917 0.068; H -3.018 1.440 -0.676; H 0.362 1.745 -2.108; H -0.707 3.122 -1.818; H -1.355 1.643 -2.542; C -2.419 -1.575 0.230; N -1.066 -1.486 -0.258; C -0.862 -2.175 -1.507; H -2.521 -1.006 1.153; H -2.673 -2.620 0.444; H -3.154 -1.200 -0.497; H -1.036 -3.250 -1.384; H 0.167 -2.042 -1.849; H -1.533 -1.823 -2.306"}}, {"species": "HNMe2", "name": "dimethylamine", "formula": "C2H7N", "smiles": "CNC", "spin": "singlet"}], "run_times": ["search over shapes, conformers and spins, with the learned potential OrbMol-v2, 4 runs (4 to 28 atoms): 11 to 231 s each on 4 vCPUs (AMD EPYC).", "PBE0-D3(BJ) relaxations and vibrations, in the DFT code (28 atoms): 178 s on 16 vCPUs (AMD EPYC).", "single points in four functionals, with PBE0's charges and bond orders, in the DFT code, 2 runs (28 to 32 atoms): 124 to 181 s each on 16 vCPUs (AMD EPYC).", "PBE0-D3(BJ) relaxations and vibrations, in the DFT code, 2 runs (4 to 10 atoms): 7 to 17 s each on 4 vCPUs (AMD EPYC).", "single points in four functionals, with PBE0's charges and bond orders, in the DFT code, 2 runs (4 to 10 atoms): 15 to 28 s each on 4 vCPUs (AMD EPYC).", "PBE0-D3(BJ) relaxations and vibrations, in the DFT code (22 atoms): 439 s on 8 vCPUs (AMD EPYC).", "single points in four functionals, with PBE0's charges and bond orders, in the DFT code (22 atoms): 144 s on 8 vCPUs (AMD EPYC).", "CCSD(T) in a triple-zeta basis, and MP2 in a quadruple-zeta one, in the DFT code (28 atoms): 34 s on one H200.", "CCSD(T) in a triple-zeta basis, and MP2 in a quadruple-zeta one, in the DFT code (4 atoms): 3 s on 4 vCPUs (AMD EPYC).", "CCSD(T) in a triple-zeta basis, and MP2 in a quadruple-zeta one, in the DFT code (22 atoms): 372 s on 32 vCPUs (AMD EPYC).", "CCSD(T) in a triple-zeta basis, and MP2 in a quadruple-zeta one, in the DFT code (10 atoms): 11 s on 8 vCPUs (AMD EPYC).", "search for the saddle point, with the learned potential OrbMol-v2 (32 atoms): 1,023 s on 4 vCPUs (AMD EPYC).", "PBE0-D3(BJ) saddle search and vibrations, in the DFT code (32 atoms): 171 s on 16 vCPUs (AMD EPYC).", "CCSD(T) in a triple-zeta basis, and MP2 in a quadruple-zeta one, in the DFT code (32 atoms): 70 s on one H100."]}